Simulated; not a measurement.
{"material": "amorphous Al₀.₈Si₀.₂O₁.₆ on monolayer WSe₂", "family": "amorphous insulators on monolayer channels", "design": {"channel": "WSe2", "host": "Al", "guest": "Si", "share": 0.2, "nitrogen": 0}, "what": "one cell of amorphous Al₀.₈Si₀.₂O₁.₆", "formula": "Al36O72Si9", "method": "Quenched from the melt with the learned potential PET-MAD, which also gave the vibrations, and relaxed with its cell in r²SCAN (our DFT code). The gap with vibrations is from one snapshot, so its difference from the gap at rest is noisy. A gap is at Γ. It passes over one filled level for every 20 anions, and up to as many empty ones that are spread over fewer than ten atoms. Our DFT code is version 0.2.0, and VASP is version 6.6.1, in our patched build r10. PET-MAD gives forces in two ways, as the gradient of its energy and by a quicker direct prediction, which needn't agree with it. This cell was quenched with the gradient, and the glasses in the method's own check against measurements with the direct forces. The optical permittivity is from r²SCAN in VASP.", "check_against_measurements": {"summary": "This method failed its check, against 20 barriers for holes by photoemission on MoS₂ and WS₂ of one or more layers. A change of insulator was 1.31 eV off (root mean square), where 0.5 was allowed and predicting no change gives 1.28. The values were 1.0 eV off, and the worst, one each of TiO₂ and ZnO, 2.5 eV. Three changes of channel on silica were 0.95 eV off, against 0.57. Six conduction edges by internal photoemission were from 0.4 eV too low to 1.4 eV too high. These figures are from before hydrogen was tethered to the anions in the melt. The channel's gap, which the barrier for electrons subtracts, is unchecked, as are the density, the permittivity and the bonds.", "properties": {}}, "caveats": ["By our own rule, a cell is partly crystallised if its cations' strongest Bragg peak is over half a perfect crystal's. Glassy ones have 0.15 to 0.4 of it, and some lie between.", "The hybrid's gaps of these glasses can miss those of real films by about 2 eV either way. Silica's is 9.9 eV against a measured 8.9 (Afanas'ev and Stesmans, 2000)."], "quench_ps": 13.8, "partly_crystallised": false, "density_g_cm3": 2.683, "optical_permittivity_zz": 2.466, "gap_ev": {"r2scan": 4.769, "hse06": 5.86, "dielectric_dependent_pbe0": 8.199, "dielectric_dependent_pbe0_with_vibrations": 7.726}, "cations": {"Al": {"anions_around": 4.417, "median_bond_angstrom": 1.802}, "Si": {"anions_around": 4.0, "median_bond_angstrom": 1.614}}, "largest_force_left_ev_angstrom": 0.023, "structure_from_learned_potential": {"lattice_angstrom": [[11.388, 0.0, 0.0], [0.0, 11.388, 0.0], [0.0, 0.0, 11.388]], "sites_fractional": [["O", 0.7431, 0.3702, 0.2576], ["O", 0.0719, 0.0693, 0.8884], ["O", 0.384, 0.3458, 0.5383], ["O", 0.8307, 0.145, 0.9324], ["O", 0.6553, 0.1804, 0.3728], ["O", 0.3395, 0.4515, 0.0197], ["O", 0.3243, 0.0705, 0.8944], ["Al", 0.5442, 0.6546, 0.5366], ["O", 0.343, 0.4668, 0.2758], ["O", 0.838, 0.6772, 0.3761], ["O", 0.4765, 0.9424, 0.0156], ["O", 0.6667, 0.9532, 0.7249], ["O", 0.9395, 0.3859, 0.9306], ["O", 0.5218, 0.5214, 0.6128], ["Al", 0.7964, 0.5754, 0.6779], ["O", 0.6831, 0.6117, 0.2288], ["Al", 0.0562, 0.7221, 0.6546], ["Al", 0.2898, 0.1517, 0.3098], ["O", 0.2173, 0.6757, 0.6236], ["Si", 0.7028, 0.3117, 0.3747], ["O", 0.0858, 0.8787, 0.6921], ["Al", 0.9384, 0.3918, 0.5243], ["Si", 0.5112, 0.3993, 0.5472], ["Al", 0.8478, 0.8381, 0.0041], ["Al", 0.7602, 0.2841, 0.6436], ["O", 0.4823, 0.389, 0.868], ["Al", 0.0125, 0.9422, 0.815], ["O", 0.9352, 0.0517, 0.5675], ["O", 0.6248, 0.5326, 0.0105], ["Al", 0.7313, 0.0229, 0.8639], ["Al", 0.9505, 0.8963, 0.2026], ["Al", 0.2554, 0.4834, 0.1454], ["O", 0.0328, 0.2703, 0.529], ["O", 0.2545, 0.7595, 0.3794], ["Si", 0.0074, 0.1659, 0.6188], ["Si", 0.5521, 0.1081, 0.3067], ["Al", 0.494, 0.4496, 0.0144], ["O", 0.901, 0.941, 0.3321], ["O", 0.7176, 0.9268, 0.9847], ["O", 0.5429, 0.3969, 0.1532], ["Al", 0.9696, 0.6783, 0.8795], ["O", 0.9198, 0.2256, 0.7169], ["Al", 0.1894, 0.8908, 0.3255], ["O", 0.5646, 0.0932, 0.8552], ["O", 0.5674, 0.7275, 0.8501], ["Al", 0.3133, 0.3746, 0.8668], ["O", 0.4465, 0.1086, 0.6226], ["O", 0.8119, 0.6971, 0.9317], ["O", 0.7042, 0.6554, 0.5807], ["Al", 0.6743, 0.6358, 0.9038], ["Al", 0.3304, 0.2219, 0.6082], ["Al", 0.8459, 0.6397, 0.2213], ["Al", 0.3228, 0.7464, 0.5272], ["O", 0.4638, 0.7535, 0.6294], ["O", 0.0063, 0.6194, 0.2586], ["O", 0.6357, 0.8304, 0.1918], ["O", 0.5997, 0.3271, 0.6342], ["Al", 0.6081, 0.4059, 0.777], ["O", 0.2076, 0.2704, 0.9573], ["O", 0.2325, 0.2438, 0.1998], ["Al", 0.9527, 0.9173, 0.4697], ["Al", 0.2063, 0.1501, 0.8477], ["O", 0.0097, 0.5133, 0.4818], ["O", 0.0289, 0.1982, 0.0937], ["O", 0.1097, 0.6662, 0.8021], ["O", 0.5952, 0.0693, 0.1815], ["Al", 0.3398, 0.6395, 0.3079], ["Al", 0.4618, 0.3682, 0.2816], ["O", 0.9226, 0.9728, 0.0749], ["O", 0.983, 0.8299, 0.9145], ["O", 0.6066, 0.7415, 0.4061], ["O", 0.0106, 0.7579, 0.5081], ["O", 0.262, 0.4917, 0.7848], ["Si", 0.1466, 0.2711, 0.0912], ["O", 0.408, 0.6341, 0.4532], ["Al", 0.975, 0.4733, 0.0482], ["O", 0.2313, 0.6304, 0.1793], ["Al", 0.1657, 0.9673, 0.5893], ["O", 0.3426, 0.7067, 0.8184], ["O", 0.8679, 0.9815, 0.7809], ["Si", 0.4609, 0.7747, 0.774], ["O", 0.6934, 0.5358, 0.7877], ["O", 0.7235, 0.306, 0.8017], ["O", 0.0333, 0.6176, 0.0179], ["Si", 0.5902, 0.7191, 0.2607], ["O", 0.9184, 0.6626, 0.7214], ["Al", 0.6039, 0.9428, 0.0966], ["O", 0.1069, 0.9515, 0.4483], ["O", 0.5042, 0.0111, 0.3975], ["Al", 0.7493, 0.7551, 0.4719], ["O", 0.4395, 0.9139, 0.7866], ["Al", 0.3936, 0.0247, 0.4983], ["O", 0.1147, 0.4136, 0.1128], ["O", 0.7986, 0.3164, 0.4789], ["O", 0.2786, 0.0048, 0.2862], ["O", 0.7133, 0.1341, 0.6287], ["O", 0.809, 0.8796, 0.5358], ["O", 0.8445, 0.4319, 0.6439], ["Al", 0.9852, 0.6405, 0.4106], ["Al", 0.8623, 0.2792, 0.8585], ["Al", 0.7951, 0.9947, 0.6399], ["Al", 0.0911, 0.6893, 0.1511], ["O", 0.2844, 0.257, 0.7538], ["Al", 0.5795, 0.0785, 0.6959], ["O", 0.8454, 0.5127, 0.1232], ["O", 0.5698, 0.39, 0.4088], ["Si", 0.2407, 0.6268, 0.7627], ["O", 0.135, 0.1059, 0.6653], ["O", 0.876, 0.7713, 0.1437], ["O", 0.2875, 0.1425, 0.4738], ["Si", 0.4481, 0.0066, 0.8962], ["Al", 0.9617, 0.0988, 0.0036], ["O", 0.0976, 0.8387, 0.2059], ["O", 0.4409, 0.2111, 0.2956], ["Al", 0.6915, 0.4741, 0.1515], ["O", 0.3079, 0.9091, 0.5575], ["O", 0.462, 0.6786, 0.2257]]}, "structure_after_r2scan": {"lattice_angstrom": [[11.275, -0.023, -0.021], [-0.023, 11.563, -0.073], [-0.021, -0.073, 11.282]], "sites_fractional": [["O", 0.7467, 0.3756, 0.2569], ["O", 0.0688, 0.0694, 0.8904], ["O", 0.3836, 0.3443, 0.5359], ["O", 0.8259, 0.143, 0.9347], ["O", 0.6601, 0.1843, 0.3668], ["O", 0.3366, 0.4498, 0.0183], ["O", 0.3209, 0.0715, 0.8905], ["Al", 0.5446, 0.6524, 0.5366], ["O", 0.3436, 0.4645, 0.2758], ["O", 0.8388, 0.6801, 0.376], ["O", 0.4705, 0.9435, 0.0177], ["O", 0.6621, 0.9577, 0.721], ["O", 0.9399, 0.3814, 0.9338], ["O", 0.5216, 0.5207, 0.61], ["Al", 0.7982, 0.5734, 0.6776], ["O", 0.683, 0.6135, 0.2277], ["Al", 0.0584, 0.7246, 0.6566], ["Al", 0.29, 0.1496, 0.3068], ["O", 0.2196, 0.6778, 0.624], ["Si", 0.7066, 0.314, 0.3723], ["O", 0.087, 0.8798, 0.6944], ["Al", 0.9425, 0.3916, 0.5266], ["Si", 0.5114, 0.3992, 0.545], ["Al", 0.8459, 0.837, 0.0031], ["Al", 0.7619, 0.2849, 0.6439], ["O", 0.4799, 0.3886, 0.865], ["Al", 0.011, 0.9418, 0.8175], ["O", 0.9357, 0.0524, 0.5676], ["O", 0.6217, 0.5331, 0.0095], ["Al", 0.7284, 0.0207, 0.8649], ["Al", 0.9518, 0.8956, 0.2022], ["Al", 0.2542, 0.4822, 0.1465], ["O", 0.0359, 0.2704, 0.533], ["O", 0.2577, 0.7619, 0.379], ["Si", 0.0081, 0.1658, 0.62], ["Si", 0.5549, 0.1099, 0.3045], ["Al", 0.4922, 0.4475, 0.0128], ["O", 0.9019, 0.9422, 0.3319], ["O", 0.715, 0.9238, 0.9836], ["O", 0.5436, 0.3951, 0.1509], ["Al", 0.9709, 0.6789, 0.8807], ["O", 0.9199, 0.2249, 0.7194], ["Al", 0.1924, 0.8904, 0.3258], ["O", 0.5622, 0.0907, 0.8582], ["O", 0.5735, 0.7319, 0.8501], ["Al", 0.3085, 0.3755, 0.8643], ["O", 0.4443, 0.1119, 0.6238], ["O", 0.8124, 0.6956, 0.9323], ["O", 0.7061, 0.6537, 0.5805], ["Al", 0.6737, 0.6348, 0.9041], ["Al", 0.3286, 0.2235, 0.6062], ["Al", 0.8466, 0.6421, 0.2198], ["Al", 0.3257, 0.7488, 0.5275], ["O", 0.4658, 0.753, 0.6298], ["O", 0.0075, 0.6207, 0.2588], ["O", 0.6329, 0.8296, 0.1912], ["O", 0.601, 0.3292, 0.6324], ["Al", 0.6087, 0.406, 0.777], ["O", 0.2023, 0.2704, 0.9561], ["O", 0.2314, 0.2412, 0.1989], ["Al", 0.9534, 0.9169, 0.4701], ["Al", 0.2027, 0.1512, 0.8448], ["O", 0.0082, 0.5139, 0.4818], ["O", 0.0237, 0.1989, 0.0972], ["O", 0.1133, 0.671, 0.8049], ["O", 0.5983, 0.0675, 0.1793], ["Al", 0.3396, 0.6391, 0.308], ["Al", 0.4611, 0.3654, 0.2792], ["O", 0.9224, 0.9714, 0.0749], ["O", 0.982, 0.8291, 0.9139], ["O", 0.606, 0.7417, 0.4068], ["O", 0.0122, 0.7582, 0.5092], ["O", 0.2564, 0.4914, 0.7826], ["Si", 0.1427, 0.2712, 0.0915], ["O", 0.4071, 0.6336, 0.4532], ["Al", 0.9753, 0.4739, 0.0482], ["O", 0.2321, 0.6275, 0.1802], ["Al", 0.1677, 0.9666, 0.5926], ["O", 0.3489, 0.6995, 0.8212], ["O", 0.8657, 0.9804, 0.7815], ["Si", 0.4629, 0.7742, 0.7758], ["O", 0.6925, 0.5354, 0.7866], ["O", 0.723, 0.3072, 0.8038], ["O", 0.035, 0.6158, 0.0176], ["Si", 0.5895, 0.7192, 0.2599], ["O", 0.9206, 0.661, 0.7213], ["Al", 0.6012, 0.9402, 0.0965], ["O", 0.1088, 0.9501, 0.4499], ["O", 0.5085, 0.0166, 0.3984], ["Al", 0.7497, 0.7551, 0.4744], ["O", 0.4343, 0.9099, 0.789], ["Al", 0.3937, 0.0272, 0.4967], ["O", 0.1128, 0.4121, 0.116], ["O", 0.8025, 0.3159, 0.4785], ["O", 0.281, 0.0037, 0.2857], ["O", 0.7138, 0.1369, 0.6296], ["O", 0.8094, 0.88, 0.537], ["O", 0.8465, 0.4314, 0.6461], ["Al", 0.986, 0.6402, 0.4122], ["Al", 0.8607, 0.2754, 0.8626], ["Al", 0.7935, 0.9973, 0.6389], ["Al", 0.0931, 0.6891, 0.1515], ["O", 0.2815, 0.2591, 0.7525], ["Al", 0.5786, 0.0839, 0.6968], ["O", 0.8451, 0.5161, 0.1212], ["O", 0.571, 0.3887, 0.4065], ["Si", 0.2423, 0.6259, 0.7627], ["O", 0.1362, 0.1052, 0.6676], ["O", 0.8767, 0.7719, 0.1433], ["O", 0.2871, 0.1428, 0.4712], ["Si", 0.4437, 0.0056, 0.8966], ["Al", 0.9581, 0.0978, 0.0069], ["O", 0.0995, 0.8371, 0.2056], ["O", 0.4423, 0.21, 0.2922], ["Al", 0.6915, 0.4761, 0.1509], ["O", 0.311, 0.9111, 0.5572], ["O", 0.461, 0.6767, 0.2236]]}, "run_times": ["r²SCAN and HSE06 on the channel in our DFT code, 2 runs (3 to 12 atoms): 24 to 45 s each on 16 vCPUs (AMD EPYC, Intel Xeon).", "melt and quench of the film with PET-MAD, 16 runs (155 atoms): 1,679 to 3,395 s each on 4 vCPUs (AMD EPYC, Intel Xeon).", "relaxation of the sheet on the film with PET-MAD and D3, 16 runs (191 atoms): 512 to 1,064 s each on 4 vCPUs (AMD EPYC).", "r²SCAN+rVV10 relaxation of the stack in our DFT code, 16 runs (191 atoms): 76 to 175 s each on 16 vCPUs (AMD EPYC, Intel Xeon).", "melt, quench and vibrations of the glass with PET-MAD, on its energy's gradient, 6 runs (117 atoms): 5,749 to 5,872 s each on 4 vCPUs (AMD EPYC).", "r²SCAN relaxation of the glass in our DFT code, 6 runs (117 atoms): 71 to 146 s each on 16 vCPUs (AMD EPYC).", "levels of the glass in our DFT code, once with HSE06 and twice with dielectric-dependent PBE0, 6 runs (117 atoms): 137 to 496 s each on 16 vCPUs (AMD EPYC, Intel Xeon)."]}